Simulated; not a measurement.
{"series": "The resistance of grain boundaries in Ir (fcc): the misorientation of the (111) twin, on other planes through [1-10]", "what_changes": "the plane's inclination to (111). A member keeps its usual name, which may be another description of the same boundary.", "about": "These values are gathered from the members' own records, and the series may have further members that aren't given here. A pair of members is compared in the methods that have both. The methods disagree on it if two put it in opposite orders, each by more than any stated margin, and it's otherwise too close to tell if one is within that margin. Signs are counted likewise. A percentage is null where the mean size is within the margin. Agreement between methods doesn't show that they're right.", "quantities": [{"quantity": "the specific resistance at 300 K, in fΩ m²", "methods_and_checks": ["Landauer transmission from plane-wave DFT, in r²SCAN, PBEsol, LAK (the meta-GGA of Lebeda, Aschebrock and Kümmel) and PBEsol+SOC (with spin–orbit coupling), across one flat, ordered boundary that r²SCAN relaxed from potentials' proposals. The resistance leaves out the perfect crystals' ballistic one. This method missed its lab check. As a share of what measured polycrystals show for each boundary crossed, which is itself uncertain by up to twofold, the median resistance of clean coincidence boundaries was about 90% in Al, 20% in Cu and 20% in Ni. Against less certain measurements it was about 50% in Au and 80% in Mo. Aluminium's coherent twin resisted 9 times as much as in its one measurement, in each of two programs. Earlier studies by this method missed too, as real boundaries in bulk metals resisted more than the calculated ones."], "members": [{"member": "Σ3 (111)[1-10] symmetric tilt boundary, at 0°", "r²SCAN": 0.0969, "PBEsol": 0.0956, "LAK": 0.0989, "PBEsol+SOC": 0.139}, {"member": "Σ3 (552)/(112)[1-10] asymmetric tilt boundary, at 19.5°", "r²SCAN": 0.237, "PBEsol": 0.235, "LAK": 0.243, "PBEsol+SOC": 0.27}, {"member": "Σ3 (331)/(5 5 11)[1-10] asymmetric tilt boundary, at 22.0°", "note": "In the transmission's longer slab r²SCAN leaves a force of 0.10 eV/Å on a relaxed atom.", "r²SCAN": 0.257, "PBEsol": 0.253, "LAK": 0.265, "PBEsol+SOC": 0.293}, {"member": "Σ3 (441)/(225)[1-10] asymmetric tilt boundary, at 25.2°", "note": "In PBEsol+SOC: the program didn't reach its target for the k-points. In the transmission's longer slab r²SCAN leaves a force of 0.13 eV/Å on a relaxed atom.", "r²SCAN": 0.279, "PBEsol": 0.277, "LAK": 0.289, "PBEsol+SOC": 0.318}, {"member": "Σ3 (771)/(113)[1-10] asymmetric tilt boundary, at 29.5°", "note": "In PBEsol+SOC: the program didn't reach its target for the k-points.", "r²SCAN": 0.317, "PBEsol": 0.315, "LAK": 0.327, "PBEsol+SOC": 0.355}, {"member": "Σ3 (110)/(114)[1-10] asymmetric tilt boundary, at 35.3°", "note": "In PBEsol+SOC: the program didn't reach its target for the k-points. In the transmission's longer slab r²SCAN leaves a force of 0.12 eV/Å on a relaxed atom.", "r²SCAN": 0.379, "PBEsol": 0.374, "LAK": 0.394, "PBEsol+SOC": 0.411}, {"member": "Σ3 (11 11 -1)/(115)[1-10] asymmetric tilt boundary, at 38.9°", "note": "Its disturbed atoms lie in separate layers, or spread over more than 9 Å, so it may include a fault beside the named boundary, and its values are those of the whole.", "r²SCAN": 0.329, "PBEsol": 0.325, "LAK": 0.34, "PBEsol+SOC": 0.364}, {"member": "Σ3 (55-1)/(117)[1-10] asymmetric tilt boundary, at 43.3°", "note": "In PBEsol+SOC: the program didn't reach its target for the k-points.", "r²SCAN": 0.438, "PBEsol": 0.43, "LAK": 0.457, "PBEsol+SOC": 0.465}, {"member": "Σ3 (33-1)/(1 1 13)[1-10] asymmetric tilt boundary, at 48.5°", "note": "In the transmission's longer slab r²SCAN leaves a force of 0.13 eV/Å on a relaxed atom.", "r²SCAN": 0.401, "PBEsol": 0.396, "LAK": 0.417, "PBEsol+SOC": 0.433}, {"member": "Σ3 (22-1)/(001)[1-10] asymmetric tilt boundary, at 54.7°", "r²SCAN": 0.485, "PBEsol": 0.477, "LAK": 0.505, "PBEsol+SOC": 0.527}, {"member": "Σ3 (77-5)/(-1 -1 11)[1-10] asymmetric tilt boundary, at 62.1°", "note": "In PBEsol+SOC: the program didn't reach its target for the k-points. In the transmission's longer slab r²SCAN leaves a force of 0.14 eV/Å on a relaxed atom.", "r²SCAN": 0.487, "PBEsol": 0.479, "LAK": 0.505, "PBEsol+SOC": 0.519}, {"member": "Σ3 (11-1)/(-1-15)[1-10] asymmetric tilt boundary, at 70.5°", "r²SCAN": 0.502, "PBEsol": 0.497, "LAK": 0.517, "PBEsol+SOC": 0.532}, {"member": "Σ3 (44-5)/(-2-27)[1-10] asymmetric tilt boundary, at 76.7°", "r²SCAN": 0.56, "PBEsol": 0.549, "LAK": 0.585, "PBEsol+SOC": 0.595}, {"member": "Σ3 (55-7)/(-1-13)[1-10] asymmetric tilt boundary, at 80.0°", "note": "In PBEsol+SOC: the program didn't reach its target for the k-points.", "r²SCAN": 0.508, "PBEsol": 0.499, "LAK": 0.527, "PBEsol+SOC": 0.531}, {"member": "Σ3 (7 7 -11)/(-5 -5 13)[1-10] asymmetric tilt boundary, at 83.3°", "note": "In the transmission's longer slab r²SCAN leaves a force of 0.12 eV/Å on a relaxed atom.", "r²SCAN": 0.638, "PBEsol": 0.628, "LAK": 0.664, "PBEsol+SOC": 0.663}, {"member": "Σ3 (112)[1-10] symmetric tilt boundary, at 90°", "r²SCAN": 0.578, "PBEsol": 0.567, "LAK": 0.607, "PBEsol+SOC": 0.606}], "agreement": {"margin": 0.02, "all methods": {"on_each_member's_sign": {"agree": 16, "disagree": 0}, "on_each_pair's_order": {"agree": 111, "disagree": 0, "too_close_to_tell": 9}}, "PBEsol against r²SCAN": {"on_each_member's_sign": {"agree": 16, "disagree": 0}, "on_each_pair's_order": {"agree": 112, "disagree": 0, "too_close_to_tell": 8}, "mean_difference": -0.00596, "mean_absolute_difference_as_percent_of_the_mean_size": 1.5, "mean_absolute_difference_in_changes_between_members_as_percent_of_their_mean_size": 2.3}, "LAK against r²SCAN": {"on_each_member's_sign": {"agree": 16, "disagree": 0}, "on_each_pair's_order": {"agree": 113, "disagree": 0, "too_close_to_tell": 7}, "mean_difference": 0.0156, "mean_absolute_difference_as_percent_of_the_mean_size": 3.8, "mean_absolute_difference_in_changes_between_members_as_percent_of_their_mean_size": 5.2}, "PBEsol+SOC against r²SCAN": {"on_each_member's_sign": {"agree": 16, "disagree": 0}, "on_each_pair's_order": {"agree": 111, "disagree": 0, "too_close_to_tell": 9}, "mean_difference": 0.0331, "mean_absolute_difference_as_percent_of_the_mean_size": 8.2, "mean_absolute_difference_in_changes_between_members_as_percent_of_their_mean_size": 3.9}}}]}